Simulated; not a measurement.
{"formula": "Cs2OsF6", "space_group": "P-3m1", "property": "band gap", "method": {"name": "HSE06, without phonons or spin–orbit coupling", "program": "dft", "known_error": "In our one test on a magnet of a 4d or 5d metal HSE06's gap was about 2 eV wider than the measured one, and in 44 magnetic insulators of 3d metals it missed by 0.7 eV on average."}, "notes": ["Whether the gap is direct is judged in the zone of the magnetic cell, which is 4 times as large as the crystal's primitive cell and folds its bands.", "Spin–orbit coupling, which is left out, may change this gap.", "The remaining notes are on the crystal's structure and ground state.", "The magnetic orders were compared without spin–orbit coupling, which is strong on Os, and can change which is lowest.", "r²SCAN can choose the wrong magnetic order, or give one to a crystal that really has none."], "caution": "The crystal's structure or ground state is in some doubt; see the notes after the results.", "values": {"band_gap_eV": 2.33, "gap_type": "direct", "least_direct_gap_eV": 2.33, "band_gap_with_spin_orbit_eV": null}, "structure": {"cell": {"a": 6.263, "c": 4.978}, "sites": [["Cs", "2d", "1/3", "2/3", 0.2943], ["Os", "1a", 0, 0, 0], ["F", "6i", 0.1505, 0.8495, 0.7841]], "relaxed_in": "r²SCAN", "starting_structure": "a calculated one, made by putting other elements into a structure from the Materials Project or the Crystallography Open Database and relaxing it with the learned potential PET-OMat"}, "ground_state": {"method": "r²SCAN", "program": "dft", "energy_above_hull_meV_per_atom": 0, "band_gap_eV": 0.76, "band_gap_with_spin_orbit_eV": 0.76, "magnetic_order": "antiferromagnetic", "kind_of_order_is_decided_in_this_method": false}, "notes_on_the_results": {"notes": ["HSE06 with spin–orbit coupling isn't set up here for magnets. The change that the coupling makes in r²SCAN would leave a gap of 2.33 eV, but what it does to this partly filled shell there needn't hold in HSE06.", "The remaining notes are on the crystal's structure and ground state.", "The magnetic order is undecided, since the lowest states are too close to rank with confidence.", "In its magnetic order, a distortion strains the crystal by up to 1.7% and shifts atoms by up to 0.10 Å, which is averaged out in the structure that is given.", "By the formula's charges, its Os has four 5d electrons, and in an octahedron spin–orbit coupling usually leaves such an ion with no moment (J = 0). So the real crystal may well have no moments on Os, and no order of them. In our tests K₂OsBr₆ and Ba₂YIrO₆ kept their moments even with the coupling, though both are really non-magnetic (Warzanowski et al., doi:10.1103/PhysRevB.108.125120, 2023; and Hammerath et al., arXiv:1707.06027, 2017)."]}, "run_times": {"this_property": ["HSE06 single point with band energies (36 atoms, 12 k-points, bands at 4 k-points, spin-polarised): 85 s on 32 vCPUs (AMD EPYC)."]}}